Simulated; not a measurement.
{"formula": "CoFeF5", "space_group": "Immm", "property": "electric field gradients and quadrupole couplings", "method": {"name": "r²SCAN+U (U = 2.3 eV on Co and 2.5 eV on Fe)", "program": "dft", "known_error": "In our tests on 74 crystals, none a known magnet or with a U, 83 quadrupole couplings lay typically 10% from the measured ones, but small ones can be far off, and in four salts with nearly degenerate d orbitals Fe's Mössbauer splittings were mostly 1.6 to 3 times too large."}, "notes": ["The gradients are for atoms at rest. Vzz is the tensor's principal value of largest size. A coupling is the size of eQVzz/h, for the isotope's tabulated quadrupole moment Q (Stone, IAEA, INDC(NDS)-0833, 2021). A site's number counts its element's sites in the structure's order.", "The gradients are those of the magnetic state, whose order, uneven filling of the orbitals or slight distortion can give a site a gradient or an asymmetry that the structure's symmetry forbids. Where it makes a site's atoms differ, the largest is given. An NQR line leaves out the hyperfine field of that order, which would split it.", "The remaining notes are on the crystal's structure and ground state.", "In our tests on five chlorides and bromides, the gap in r²SCAN with a U was up to 1.5 eV too narrow. We have tested no fluoride, whose gap may be several eV too narrow.", "r²SCAN+U can choose the wrong magnetic order, or give one to a crystal that really has none."], "caution": "Some of these results are doubtful; see the notes after them.", "structure": {"cell": {"a": 3.742, "b": 6.35, "c": 7.683}, "sites": [["Co", "2a", 0, 0, 0], ["Fe", "2c", 0.5, 0.5, 0], ["F", "2d", 0.5, 0, 0.5], ["F", "4h", 0, 0.3074, 0.5], ["F", "4i", 0, 0, 0.2495]], "relaxed_in": "r²SCAN+U (U = 2.3 eV on Co and 2.5 eV on Fe)", "starting_structure": "a calculated one from the Alexandria database"}, "values": {"sites": {"Co": {"Vzz_1e21_V_per_m2": 10.2, "asymmetry": 0.31, "Vzz_axis": "along b", "isotope": "59Co", "quadrupole_coupling_size_MHz": 104, "highest_NQR_line_MHz": 22.0}, "Fe": {"Vzz_1e21_V_per_m2": -1.12, "asymmetry": 0.84}, "F1": {"Vzz_1e21_V_per_m2": 11.2, "asymmetry": 0.21}, "F2": {"Vzz_1e21_V_per_m2": -8.12, "asymmetry": 0.37}, "F3": {"Vzz_1e21_V_per_m2": 12.4, "asymmetry": 0.23}}}, "ground_state": {"method": "r²SCAN+U", "program": "dft", "energy_above_hull_meV_per_atom": 76, "magnetic_order": "antiferromagnetic"}, "notes_on_the_results": {"notes": ["By Löwdin's projections, Co's d orbitals hold 7.15 electrons, and dxy + dx²−y² − (dxz + dyz)/2 − dz² is +0.10, with z along the axis of Vzz. These counts move charge from anions to cations, so they compare only between sites with like neighbours, and to about 0.03 electron. A positive imbalance makes Vzz more positive, but uneven p orbitals, which aren't counted, often outweigh it.", "Where the asymmetry is near 1, Vzz's sign and axis say little.", "The remaining notes are on the crystal's structure and ground state.", "In its magnetic order, a distortion strains the crystal by up to 1.5% and shifts atoms by up to 0.06 Å, which is averaged out in the structure that is given.", "The electrons with a U may settle in several states, and this is the lowest that a search found in this cell."]}, "run_times": {"this_property": ["r²SCAN+U single point with electric field gradients (14 atoms, 243 k-points, spin-polarised): 23 s on 16 vCPUs (AMD EPYC).", "r²SCAN+U single point (14 atoms, 243 k-points, spin-polarised): 21 s on 16 vCPUs (AMD EPYC).", "Together these used 12 vCPU-minutes."]}}